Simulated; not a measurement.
{"formula": "Ba2SnSbSe5", "space_group": "Cmc2_1", "property": "surface energy and work function", "of": {"face": "(1 3 2)", "terminations": ["Sn, with Se at 0.39 Å beneath it as cut", "Se, with BaSb at 0.16 Å beneath it as cut"]}, "method": {"name": "r²SCAN+rVV10 on a slab", "program": "dft", "known_error": "In our r²SCAN tests, work functions were 0.2 eV too low on average and up to 0.7 (37 faces of 16 crystals), and five elements' mean surface energies within 21% of measurement; compounds' are untested."}, "notes": ["The surface stress is rough: in our test on one face of a metal, it went from 0.8 to 1.9 N/m with the mesh and the thickness.", "The cut breaks 9.4 Ba–Se (3.23 to 3.70 Å), 2.3 Sb–Se (2.90 to 3.11 Å) and 1.8 Sn–Se (2.61 to 2.66 Å) bonds per nm², besides 1.2 Sb–Se (3.35 Å) contacts, for the two new faces together.", "The slab's two sides differ, so its energy and stress are their means, and any pair of numbers is in the order of the terminations.", "The slab is bare and stoichiometric. A learned potential (PET-OMat) chose its cut and starting positions, from which r²SCAN+rVV10 relaxed it, with its middle held. A reconstruction may have been missed, and no other thickness was tried.", "The values leave out spin–orbit coupling."], "caution": "Some of these results are doubtful; see the notes after them.", "values": {"mean_surface_energy_J_per_m2": 0.38, "work_function_eV": null, "mean_tensile_surface_stress_averaged_over_directions_N_per_m": 0.4, "outer_atoms_move_out_from_slab_middle_A": [{"Sn": -0.1}, {"Se": -0.21}]}, "structure": {"cell": {"a": 4.647, "b": 18.718, "c": 12.581}, "sites": [["Ba", "4a", 0, 0.1148, 0], ["Ba", "4a", 0, 0.126, 0.3817], ["Sn", "4a", 0, 0.4404, 0.2368], ["Sb", "4a", 0, 0.2187, 0.665], ["Se", "4a", 0, 0.0402, 0.6462], ["Se", "4a", 0, 0.2865, 0.0279], ["Se", "4a", 0, 0.3107, 0.3238], ["Se", "4a", 0, 0.3562, 0.6883], ["Se", "4a", 0, 0.4976, 0.9196]], "relaxed_in": "r²SCAN+rVV10", "starting_structure": "a calculated one from the Alexandria database", "slab": {"atoms": 72, "thickness_A": 12.8, "surface_cell": {"a": 11.67, "b": 15.64, "gamma": 69.2}}}, "ground_state": {"method": "r²SCAN+rVV10", "program": "dft", "energy_above_hull_meV_per_atom": 35, "magnetic_order": "none"}, "notes_on_the_results": {"notes": ["The crystal has next to no gap, but the slab has one of 0.61 eV, and its Fermi level is taken at the middle of that. So its levels are unreliable, and aren't given as values.", "Relaxing moves Se atoms by up to 2.5 Å, so the values are of a face that has rearranged, and may no longer end as it was cut.", "Relaxed in a learned potential, the crystal itself gains a little by distorting, which may have lowered this surface energy by up to 0.02 J/m².", "The atoms of so soft a crystal can stay where the learned potential left them, with forces under the limit, so the outer atoms' moves are unsure.", "Another cut of this face gives 0.39 J/m², as the mean of its two sides."]}, "run_times": {"this_property": ["The learned potential PET-OMat, first guess at the structure, which DFT may not use (18 atoms): 8 s on 4 vCPUs (AMD EPYC).", "The learned potential PET-OMat, screening and relaxations of candidate slabs, 3 runs (at most 112 atoms): from 61 s (1 face) to 5.6 min (14 faces) on 16 vCPUs, summing to 7.8 min.", "r²SCAN+rVV10 relaxation in a fixed cell, 5 runs (cell with vacuum): from 97 s (18 atoms, 32 k-points, 7 steps) to 12 min (72 atoms, 12 k-points, 7 steps) on 16 vCPUs (Intel Xeon), summing to 32 min.", "r²SCAN+rVV10 single point, 8 runs: from 1.7 min (18 atoms, 72 k-points, cell with vacuum) to 13 min (72 atoms, 20 k-points, cell with vacuum) on 16 vCPUs (Intel Xeon), summing to 40 min.", "r²SCAN+rVV10 single point with band energies, 2 runs (72 atoms, 20 k-points, bands at 14 k-points, cell with vacuum): 4.2 to 13 min each on 16 vCPUs.", "Together these used 26 vCPU-hours.", "These runs were for 5 cuts of its faces together."]}}